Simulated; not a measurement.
{"formula": "ZrNi2Sn2", "space_group": "P4/nmm", "property": "Mössbauer parameters", "of": {"nucleus": "119Sn"}, "method": {"name": "r²SCAN", "program": "dft", "known_error": "In our tests its isomer shifts missed 27 measured ones by 0.12 mm/s on average, and its splittings were typically a quarter off, and too large for tin(II)."}, "notes": ["The parameters are for atoms at rest. Velocities are for the γ ray of 23.87 keV. The splitting has the sign of eQVzz, for the excited level's tabulated quadrupole moment Q of −132 mb (Stone, IAEA, INDC(NDS)-0833, 2021). A site's number counts its element's sites in the structure's order.", "The isomer shift is against CaSnO₃ or SnO₂, from the density at the nucleus by a straight line that is fitted to the measured shifts of 27 sites. How well it ranks similar crystals hasn't been tested.", "Spin–orbit coupling is left out, which can move the gradients at and beside Sn. In our tests it moved some heavy elements' by next to nothing, and Bi's in Bi₂Se₃ by over half."], "values": {"sites": {"Sn1": {"isomer_shift_mm_per_s": 1.54, "quadrupole_splitting_mm_per_s": 0.61, "Vzz_1e21_V_per_m2": -7.34, "asymmetry": 0, "Vzz_axis": "along c"}, "Sn2": {"isomer_shift_mm_per_s": 1.52, "quadrupole_splitting_mm_per_s": 0.13, "Vzz_1e21_V_per_m2": -1.54, "asymmetry": 0, "Vzz_axis": "along c (towards a neighbouring Ni)"}}, "mean_isomer_shift_mm_per_s": 1.53}, "structure": {"origin_choice": 2, "cell": {"a": 4.171, "c": 10.304}, "sites": [["Zr", "2c", 0.25, 0.25, 0.2232], ["Ni", "2a", 0.75, 0.25, 0], ["Ni", "2c", 0.25, 0.25, 0.637], ["Sn", "2b", 0.75, 0.25, 0.5], ["Sn", "2c", 0.25, 0.25, 0.8692]], "relaxed_in": "r²SCAN", "starting_structure": "a guess, made by putting other elements into a known structure and scaling its cell"}, "ground_state": {"method": "r²SCAN", "program": "dft", "energy_above_hull_meV_per_atom": 287, "magnetic_order": "none"}, "notes_on_the_results": {"notes": ["By Löwdin's projections, Sn1's valence shell holds 1.35 s and 2.98 p electrons, of which the p orbital along the axis of Vzz holds 1.15 electrons, and the two across it 0.92 each on average; Sn2's valence shell holds 1.39 s and 3.25 p electrons, of which the p orbital along the axis of Vzz holds 1.07 electrons, and the two across it 1.09 each on average. These counts move charge from anions to cations, so they compare only between sites with like neighbours, and to about 0.03 electron. In our tests such counts followed large changes of a gradient, but not always those of about 10%. In a few test crystals an s electron was worth about +3.6 mm/s of shift, and a p electron −0.4."]}, "run_times": {"this_property": ["r²SCAN single point with electric field gradients (10 atoms, 2,250 k-points): 23 s on 16 vCPUs (AMD EPYC).", "r²SCAN single point with electric field gradients (10 atoms, 1,024 k-points): 39 s on 4 vCPUs (AMD EPYC).", "r²SCAN single point (10 atoms, 486 k-points): 29 s on 4 vCPUs (AMD EPYC).", "Together these used 11 vCPU-minutes."]}}